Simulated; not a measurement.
{"material": "amorphous Si₅₄K₃₀P₁₆ oxide", "nominal_atomic_percent": {"K": 11.41, "O": 61.98, "P": 6.08, "Si": 20.53}, "how_its_cells_were_made": "The learned potential PET-MAD-S 1.6 cooled 6 melts of about 101 atoms (starting temperature 3800 to 4400 K) at 83 to 96 K/ps, with its pressure corrected to DFT's, to 45% of their starting temperature, and then to 300 K in a few ps. VASP, in r²SCAN+rVV10 without spin, then relaxed each glass's atoms and volume at 0 K. Springs kept the hot anions from pairing. So fast a quench leaves more disorder than a real glass has, and the composition may really crystallise or unmix.", "cells": 6, "density": {"method": "The volume that VASP's r²SCAN+rVV10 gave after the learned potential's quench.", "known_error": "It was 4% from the measured density (root mean square) in 45 oxide glasses and dense films.", "g_per_cm3": 2.32}, "thermal_conductivity": {"method": "Calculated by the harmonic theory of Allen and Feldman, in r²SCAN+rVV10 without spin, by our plane-wave PAW DFT code. That relaxed each cell's atoms again at its volume, to 0.003 eV/Å, and found its force constants by perturbation theory, at 500 eV and Γ. They were interpolated to 4×4×4 wavevectors, with the long-ranged forces of the Born charges. A mode's diffusivity sums its couplings to the others by the heat flux, and we gave that sum's delta function a Gaussian's standard deviation of 1.3 to 1.4 meV, which is four spacings of the lower half of the modes. The modes have Bose–Einstein statistics, and the structure is frozen at every temperature. Anharmonicity, the long free paths of sound waves, any electrons' heat and a film's interfaces are left out.", "known_error": "It usually reads low, and it failed its check on films. For about 55 bulk oxide glasses at room temperature, it gave a median 0.8 of the measured value, and 0.65 to 1.1 for eight in ten. About a quarter of those were measured as diffusivities, which we multiplied by our own heat capacities. For 19 oxide and nitride films the median was 0.8 too, but that range was 0.5 to 1.6, and it predicted the changes between one laboratory's films no better than assuming none. In–Zn and In–Ga–Zn oxides read 0.45 to 0.75, and no oxide of Hf or Zr could be checked. Other temperatures are nearly unchecked, and the cold values can be much lower still, as Si₃N₄'s was at 100 K.", "numerical_tests": "In tests on three to fourteen oxide cells each, other k-points, a higher cutoff or HSE06 moved the value at 300 K by under 2%. Twice the atoms moved Al₂O₃'s by 2%, and SiO₂'s by −1 ± 8%. VASP's force constants, with our own sum, agreed within 3% in two cells.", "cautions": ["Some of these results are doubtful; see the notes after them."], "at_300_k_w_per_m_k": 0.562, "its_standard_error_over_the_cells": 0.03, "by_cell_at_300_k_w_per_m_k": {"1": 0.552, "2": 0.558, "3": 0.54, "4": 0.582, "5": 0.469, "6": 0.673}, "thermal_diffusivity_at_300_k_mm2_per_s": 0.333, "by_temperature_w_per_m_k": {"100 K": 0.333, "150 K": 0.422, "200 K": 0.483, "250 K": 0.528, "300 K": 0.562, "400 K": 0.611, "500 K": 0.644, "600 K": 0.665}, "notes_on_the_results": {"cautions": ["In cells 1, 4 and 6, some interpolated modes away from Γ are imaginary, and are left out."]}}, "minimum_thermal_conductivity": {"method": "Cahill and Pohl's formula, for comparison, with the speeds of sound from Voigt's averages of VASP's r²SCAN+rVV10 elastic constants. For those a learned potential proposed how the ions follow a strain.", "known_error": "For about 75 oxides and nitrides, the value at 300 K was a median 1.0 times the measured one, and 0.7 to 1.6 for eight in ten. Such cells' Young's moduli average about a fifth under the measured ones, so the speeds are probably a tenth low.", "longitudinal_and_transverse_speeds_km_per_s": [4.37, 2.45], "at_300_k_w_per_m_k": 0.76, "at_high_temperature_w_per_m_k": 0.82}, "thermodynamics": {"method": "Our harmonic sums over the same r²SCAN+rVV10 modes of our DFT code, at constant volume.", "known_error": "They weren't checked against measurements. They leave out anharmonicity, expansion, the glass transition and the configurational entropy.", "heat_capacity_j_per_g_k": {"100 K": 0.327, "150 K": 0.46, "200 K": 0.567, "250 K": 0.655, "300 K": 0.729, "400 K": 0.84, "500 K": 0.916, "600 K": 0.968}, "vibrational_entropy_at_300_k_j_per_k_and_mole_of_atoms": 18.3, "zero_point_energy_mev_per_atom": 92.8}, "vibrations": {"method": "Our sums over the same harmonic r²SCAN+rVV10 modes and Allen–Feldman diffusivities of our DFT code, with the cells pooled. A participation ratio is 1 where all atoms share a mode's energy equally.", "known_error": "They weren't checked against measurements. In four cells of various glasses, VASP's wavenumbers agreed within about 5 cm⁻¹ (root mean square). So small a cell describes the lowest band poorly, and overstates a localised mode's participation ratio.", "columns": ["per cent of the modes", "their mean diffusivity in mm²/s", "per cent of the conductivity at 300 K", "their mean participation ratio at Γ", "per cent of the infrared intensity at Γ, by the Born charges of every cell"], "by_wavenumber_per_cm": {"0 to 100": [11.9, 0.553, 30.4, 0.27, 0.7], "100 to 200": [15.7, 0.418, 29.5, 0.31, 2.1], "200 to 300": [10.8, 0.294, 13.2, 0.39, 1.4], "300 to 400": [11.1, 0.257, 10.6, 0.4, 3.2], "400 to 500": [10.4, 0.221, 7.5, 0.4, 9.0], "500 to 600": [5.7, 0.147, 2.3, 0.29, 3.5], "600 to 700": [4.8, 0.191, 2.0, 0.27, 3.7], "700 to 800": [5.8, 0.178, 1.8, 0.25, 6.6], "800 to 900": [3.5, 0.083, 0.4, 0.16, 4.6], "900 to 1000": [4.0, 0.082, 0.3, 0.1, 17.4], "1000 to 1100": [7.1, 0.182, 1.0, 0.18, 28.2], "1100 to 1200": [6.5, 0.215, 0.8, 0.19, 13.9], "1200 to 1300": [2.3, 0.087, 0.1, 0.05, 5.5], "1300 to 1400": [0.3, 0.023, 0.0, 0.03, 0.5]}}, "dielectric_response": {"method": "Perturbation theory in r²SCAN+rVV10 by our DFT code, on a shifted 2×2×2 mesh, with the ions' part from the harmonic modes at Γ. One soft mode can dominate that part in a cell, so these are medians over every cell.", "known_error": "These weren't themselves checked against measurements. In 356 oxide cells both constants were a median 2% above those of a method in VASP, whose static constant erred by about 25% against measured oxides. That one was 1.6 to 1.8 times too high for five of nine films with much La or Zr, and only 0.4 to 0.6 of the four highest measured constants, those of Nb₂O₅, SrTa₂O₆, LaLuO₃ and a bismuth borate.", "electronic_dielectric_constant": 2.17, "static_dielectric_constant": 5.6, "mean_born_charges_e": {"K": 1.18, "O": -1.55, "P": 3.22, "Si": 3.08}}, "run_times": ["r²SCAN+rVV10 relaxation, perturbation theory with a field and Allen–Feldman sums in our DFT code, 6 runs (99 to 102 atoms): 451 to 563 s each on 16 vCPUs (AMD EPYC)."]}